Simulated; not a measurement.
{"material": "amorphous SiO₂/largely crystalline HfO₂ with an oxide layer of 50% C and 50% Dy", "family": "dipole layers between amorphous silica and largely crystalline hafnia", "design": {"dopant": "Dy", "codopant": "C", "share": 50}, "added_cations_1e14_per_cm2": {"C": 3.63, "Dy": 3.63}, "method": "Learned potentials made this structure. NEP89 quenched the two films, and PET-MAD relaxed them, and then, with every mass set to 25 u, melted the middle of the stack at 5000 K, held it at 3200 K for 4.5 ps, cooled it to 1400 K in 9 ps and then to 100 K, and relaxed it. r²SCAN in our DFT code at 500 eV (PAW, Γ point, dipole correction) then relaxed it for up to 12 steps, towards 0.12 eV/Å. Atoms tagged 0 stayed where the potentials put them, and those tagged 2 moved as one body. The undoped stacks' and crystalline oxides' values were calculated beforehand in our DFT code, with the same PAW files. A threshold shift is the vacuum step of a blank, which is the same stack with a layer of HfO₂, less this stack's. The learned potential is poor for open 4f shells, so it melted Y in place of Dy, and only the DFT relaxation tells the two apart. There Dy is trivalent, with its 4f electrons held in the core, so their levels are left out of the gap. In trials with C alone, no chain of bonds joined the silica to the hafnia in 12 of 16 cells. The shift of such a cell is that of two separate faces with the oxide between them, and not of a bonded gate stack. About half of the carbon was free CO₂.", "check_against_measurements": "This method missed its check: for six elements, differences between mean shifts were 0.32 V off, where 0.25 was allowed and predicting no change gives 0.44. That supports a large change's direction, and not its size. The other quantities are unchecked. No measured shift was compared for C. Measured with Dy alone, in other stacks: about −0.25 V from a 1 nm cap, of which an unknown share reached the interface (Van Elshocht et al., Journal of Vacuum Science and Technology B 27, 209, 2009).", "limits": "There is no silicon channel, gate metal or fixed charge, and the layer was put at the interface by hand. The potentials have no explicit long-range electrostatics. PET-MAD's energies favour large dipoles more than r²SCAN's do, so it probably exaggerates differences between layers. The slab's free faces can set its gap. The melt's height is fixed by an assumed volume for each oxide, which the added thickness mostly repeats.", "note": "This is one small glass. Its step scatters from glass to glass by 0.6 to 1.2 V, depending on the layer, so only the mean of many is a prediction. A state's shares are as our DFT code divides it among the atoms, and another division would give other shares.", "caution": "Some of these results are doubtful; see the notes after them.", "zero_of_the_shifts": "The blank only adds HfO₂ to HfO₂, which should shift nothing, yet its vacuum step lies 0.26 ± 0.05 V from that of the stack with no layer, for an unknown cause. So the zero of these shifts is unsure by about that much, and those from the blank were mostly more negative than the measured ones.", "threshold_shift_of_all_cells_V": {"mean": -0.302, "standard_error": 0.087, "cells": 124, "mean_from_the_stack_with_no_layer": -0.033}, "r2SCAN": {"vacuum_step_hafnia_less_silica_eV": 0.873, "slab_gap_eV": 3.463, "highest_filled_state_shares": {"Si": 0.0, "O": 0.95, "Hf": 0.04, "C": 0.0, "Dy": 0.0}, "lowest_empty_state_shares": {"Si": 0.24, "O": 0.69, "Hf": 0.0, "C": 0.02, "Dy": 0.04}, "threshold_shift_V": -2.246, "largest_force_left_eV_per_angstrom": 0.45, "dopants": {"C": {"effective_coordination_number": 2.49, "oxygen_bond_angstrom": 1.222, "share_of_its_oxygens_on_Si": 0.0, "share_of_its_oxygens_on_Hf": 0.3}, "Dy": {"effective_coordination_number": 4.84, "oxygen_bond_angstrom": 2.22, "share_of_its_oxygens_on_Si": 0.17, "share_of_its_oxygens_on_Hf": 0.56}}, "Si_O_Si_bridges": 47, "oxygens_on_one_Si": 2, "O_O_bonds": 0}, "structure_from_the_learned_potentials": {"cell_angstrom": [10.5, 10.5, 30.0], "elements": "Si Si Si O Si O Si O O O O Si Si Si Si O O Si O Si Si O O Si O Si O O Si O O Si O Si O Si Si O Si Si Si O O O O O O O O Si O O O O Si O O O O O O O O O O O O O O O O O O Hf Hf O O O O O O O O O Hf O O O O O O O O Hf O O O Hf O Hf O O Hf O Hf Hf Hf O O O Hf O O Hf Hf O O Hf O O Hf Hf O O O Hf Hf O O Hf Hf O Hf O O O O Hf Hf O O Hf O O C O Dy O O O O Dy O O O C O O O C Dy O O C Dy O", "tags": "1011110001110111010111011010011010000100011100000101010010010000010101112111121121112221222121112212112211222222221122221121211112112121121212211111111111111111111111", "positions_angstrom": [[2.988, 6.584, 11.736], [4.583, 10.281, 6.386], [5.821, 5.874, 11.366], [8.781, 0.947, 10.091], [9.973, 8.956, 12.2], [8.35, 3.858, 10.347], [7.96, 3.932, 8.772], [3.571, 0.845, 5.628], [2.392, 4.998, 7.89], [3.187, 3.919, 10.472], [5.887, 6.725, 9.988], [8.658, 6.323, 12.113], [2.43, 1.911, 6.145], [3.039, 1.324, 11.79], [4.647, 3.215, 10.61], [2.931, 0.925, 10.209], [4.439, 0.126, 7.989], [1.916, 3.926, 11.452], [9.932, 1.533, 7.644], [9.556, 3.712, 11.383], [8.48, 1.096, 11.704], [4.505, 6.266, 12.186], [4.771, 2.489, 9.166], [2.269, 9.246, 13.429], [5.765, 4.277, 11.014], [3.667, 1.329, 8.79], [2.573, 9.163, 14.974], [2.744, 3.464, 5.716], [8.448, 7.494, 6.943], [9.332, 7.585, 12.866], [3.038, 0.064, 12.759], [3.612, 7.319, 6.673], [2.02, 5.333, 12.277], [7.721, 10.218, 6.204], [0.664, 5.128, 6.024], [2.115, 6.365, 8.721], [6.062, 6.389, 8.411], [9.538, 2.306, 12.187], [2.249, 4.91, 6.265], [8.604, 1.15, 8.498], [9.87, 1.815, 6.04], [2.974, 6.636, 10.106], [10.385, 8.593, 10.653], [8.855, 6.532, 10.516], [9.361, 3.34, 5.703], [0.924, 1.578, 5.575], [7.606, 2.42, 8.313], [9.434, 7.773, 8.22], [8.337, 8.736, 5.902], [9.958, 7.362, 9.663], [4.711, 6.505, 7.551], [4.49, 2.144, 11.891], [7.852, 10.403, 7.817], [8.877, 10.128, 12.278], [9.651, 4.77, 6.446], [9.295, 4.494, 8.019], [0.64, 6.344, 9.338], [6.132, 10.405, 5.859], [3.072, 6.178, 5.617], [9.402, 4.895, 12.551], [4.128, 8.732, 6.087], [7.008, 7.414, 7.636], [8.808, 6.131, 6.112], [6.715, 4.896, 8.401], [2.352, 7.602, 7.682], [0.687, 9.479, 13.099], [8.712, 0.802, 5.461], [2.61, 7.945, 12.49], [2.51, 1.845, 7.772], [7.079, 1.517, 12.305], [7.078, 6.181, 12.333], [0.498, 3.894, 10.688], [8.654, 1.622, 24.466], [8.448, 6.946, 20.347], [3.34, 3.114, 16.764], [7.028, 4.131, 17.744], [4.43, 6.746, 19.126], [8.623, 3.373, 22.511], [3.64, 9.424, 18.595], [9.888, 1.595, 20.766], [0.969, 8.608, 24.539], [1.573, 7.012, 18.818], [7.358, 5.142, 20.343], [0.385, 10.268, 18.433], [4.778, 5.11, 22.996], [8.657, 8.615, 24.475], [8.621, 10.362, 22.519], [1.991, 1.348, 20.071], [5.898, 3.364, 22.699], [3.408, 1.615, 24.478], [8.626, 6.873, 22.51], [4.653, 4.894, 16.329], [0.653, 6.867, 22.71], [3.283, 3.356, 20.336], [4.691, 4.741, 20.822], [4.604, 3.251, 18.629], [3.409, 8.606, 24.466], [7.367, 6.864, 24.092], [7.141, 8.391, 20.362], [10.034, 5.119, 22.997], [2.399, 1.338, 17.05], [6.761, 6.843, 18.295], [7.362, 3.368, 24.092], [3.374, 6.844, 22.518], [5.736, 5.119, 19.113], [0.266, 10.182, 20.385], [10.034, 8.614, 23.009], [3.368, 10.367, 22.521], [3.369, 3.355, 22.512], [3.407, 5.102, 24.472], [10.034, 1.616, 23.004], [0.967, 1.617, 24.534], [0.964, 5.116, 24.53], [7.365, 10.366, 24.1], [5.683, 8.514, 19.092], [9.909, 5.202, 20.879], [0.646, 3.366, 22.713], [2.118, 10.362, 24.109], [6.218, 8.612, 24.523], [0.647, 10.364, 22.726], [8.639, 3.367, 20.392], [2.868, 7.166, 20.321], [6.213, 5.115, 24.521], [4.547, 8.677, 20.864], [8.654, 5.123, 24.462], [8.069, 5.667, 17.113], [6.218, 1.856, 18.063], [5.649, 9.668, 10.92], [9.824, 3.655, 18.776], [2.117, 6.858, 24.102], [3.475, 10.455, 20.373], [1.941, 9.084, 20.689], [4.777, 1.616, 23.001], [9.831, 8.507, 20.856], [6.215, 1.621, 24.525], [4.458, 1.667, 20.875], [6.002, 10.458, 18.494], [4.785, 8.61, 22.999], [0.634, 5.284, 19.195], [5.893, 10.365, 22.715], [9.933, 2.083, 16.181], [2.118, 3.362, 24.1], [5.899, 6.86, 22.701], [7.153, 2.349, 19.721], [8.648, 1.995, 16.047], [2.058, 3.743, 18.476], [0.003, 3.805, 14.76], [10.426, 8.925, 15.957], [9.377, 6.403, 18.581], [6.566, 5.817, 15.612], [8.139, 2.496, 14.975], [0.635, 1.982, 18.283], [7.952, 1.411, 16.929], [1.956, 3.69, 15.496], [2.13, 5.199, 20.601], [5.753, 9.62, 12.071], [5.554, 4.288, 14.37], [8.31, 8.034, 16.2], [1.98, 2.5, 12.278], [9.369, 8.486, 16.092], [2.158, 9.672, 17.089], [5.835, 9.556, 13.23], [5.098, 2.079, 16.163], [5.583, 5.011, 15.455], [6.014, 2.228, 14.108], [9.557, 5.19, 15.906]]}, "structure_after_r2SCAN": {"cell_angstrom": [10.5, 10.5, 30.0], "elements": "Si Si Si O Si O Si O O O O Si Si Si Si O O Si O Si Si O O Si O Si O O Si O O Si O Si O Si Si O Si Si Si O O O O O O O O Si O O O O Si O O O O O O O O O O O O O O O O O O Hf Hf O O O O O O O O O Hf O O O O O O O O Hf O O O Hf O Hf O O Hf O Hf Hf Hf O O O Hf O O Hf Hf O O Hf O O Hf Hf O O O Hf Hf O O Hf Hf O Hf O O O O Hf Hf O O Hf O O C O Dy O O O O Dy O O O C O O O C Dy O O C Dy O", "tags": "1011110001110111010111011010011010000100011100000101010010010000010101112111121121112221222121112212112211222222221122221121211112112121121212211111111111111111111111", "positions_angstrom": [[2.95, 6.542, 11.664], [4.583, 10.281, 6.386], [5.767, 5.893, 11.374], [8.883, 0.923, 10.058], [9.888, 8.97, 12.181], [8.29, 3.845, 10.342], [7.96, 3.932, 8.772], [3.571, 0.845, 5.628], [2.392, 4.998, 7.89], [3.125, 3.845, 10.414], [5.878, 6.72, 9.98], [8.624, 6.304, 12.09], [2.43, 1.911, 6.145], [2.969, 1.267, 11.735], [4.604, 3.203, 10.613], [2.914, 0.851, 10.158], [4.439, 0.126, 7.989], [1.864, 3.874, 11.402], [9.932, 1.533, 7.644], [9.502, 3.701, 11.356], [8.411, 1.068, 11.626], [4.462, 6.337, 12.19], [4.771, 2.489, 9.166], [2.19, 9.155, 13.264], [5.678, 4.299, 11.019], [3.667, 1.329, 8.79], [2.563, 8.824, 14.735], [2.744, 3.464, 5.716], [8.448, 7.494, 6.943], [9.284, 7.581, 12.828], [2.999, -0.004, 12.687], [3.612, 7.319, 6.673], [2.002, 5.29, 12.19], [7.721, 10.218, 6.204], [0.664, 5.128, 6.024], [2.115, 6.365, 8.721], [6.062, 6.389, 8.411], [9.439, 2.298, 12.182], [2.249, 4.91, 6.265], [8.604, 1.15, 8.498], [9.87, 1.815, 6.04], [3.05, 6.536, 10.037], [10.292, 8.633, 10.628], [8.836, 6.507, 10.488], [9.361, 3.34, 5.703], [0.924, 1.578, 5.575], [7.606, 2.42, 8.313], [9.434, 7.773, 8.22], [8.337, 8.736, 5.902], [9.935, 7.37, 9.673], [4.711, 6.505, 7.551], [4.404, 2.096, 11.842], [7.852, 10.403, 7.817], [8.772, 10.125, 12.276], [9.651, 4.77, 6.446], [9.295, 4.494, 8.019], [0.659, 6.388, 9.378], [6.132, 10.405, 5.859], [3.072, 6.178, 5.617], [9.363, 4.88, 12.496], [4.128, 8.732, 6.087], [7.008, 7.414, 7.636], [8.808, 6.131, 6.112], [6.715, 4.896, 8.401], [2.352, 7.602, 7.682], [0.616, 9.53, 13.032], [8.712, 0.802, 5.461], [2.418, 7.945, 12.191], [2.51, 1.845, 7.772], [6.934, 1.456, 11.975], [7.045, 6.179, 12.315], [0.435, 3.853, 10.649], [8.362, 1.039, 23.954], [8.129, 6.381, 19.88], [3.007, 2.503, 16.391], [6.745, 3.468, 17.28], [4.128, 6.202, 18.601], [8.331, 2.79, 22.0], [3.423, 8.904, 18.122], [9.622, 1.058, 20.188], [0.677, 8.025, 24.028], [1.319, 6.453, 18.307], [7.05, 4.559, 19.772], [0.018, 9.695, 17.954], [4.486, 4.527, 22.484], [8.365, 8.031, 23.964], [8.329, 9.778, 22.008], [1.706, 0.765, 19.594], [5.606, 2.781, 22.188], [3.116, 1.032, 23.966], [8.334, 6.289, 21.999], [4.455, 4.461, 16.2], [0.361, 6.284, 22.199], [2.974, 2.767, 19.874], [4.378, 4.191, 20.292], [4.286, 2.639, 18.182], [3.117, 8.023, 23.954], [7.075, 6.28, 23.58], [6.827, 7.818, 19.88], [9.741, 4.536, 22.486], [2.04, 0.786, 16.637], [6.491, 6.251, 17.784], [7.07, 2.785, 23.58], [3.082, 6.261, 22.006], [5.368, 4.552, 18.548], [-0.061, 9.592, 19.907], [9.742, 8.03, 22.497], [3.076, 9.784, 22.01], [3.077, 2.772, 22.0], [3.115, 4.518, 23.96], [9.742, 1.033, 22.492], [0.675, 1.033, 24.023], [0.672, 4.533, 24.018], [7.073, 9.782, 23.588], [5.416, 7.939, 18.573], [9.611, 4.619, 20.375], [0.354, 2.783, 22.202], [1.826, 9.779, 23.598], [5.926, 8.028, 24.012], [0.355, 9.78, 22.214], [8.314, 2.835, 19.884], [2.597, 6.594, 19.841], [5.92, 4.532, 24.01], [4.247, 8.088, 20.359], [8.362, 4.54, 23.951], [7.852, 5.014, 16.773], [5.948, 1.278, 17.652], [5.725, 9.214, 11.425], [9.458, 3.167, 18.214], [1.825, 6.275, 23.591], [3.188, 9.882, 19.909], [1.636, 8.506, 20.143], [4.485, 1.032, 22.49], [9.527, 7.914, 20.347], [5.923, 1.038, 24.013], [4.178, 1.089, 20.366], [5.79, 9.859, 17.955], [4.493, 8.026, 22.488], [0.354, 4.746, 18.71], [5.601, 9.782, 22.204], [9.695, 1.51, 15.775], [1.826, 2.779, 23.589], [5.607, 6.277, 22.19], [6.866, 1.711, 19.305], [8.407, 1.505, 15.648], [1.733, 3.161, 18.042], [-0.242, 3.285, 14.453], [10.457, 7.837, 15.624], [9.124, 5.903, 18.139], [6.352, 5.219, 15.238], [7.932, 2.167, 14.645], [0.275, 1.419, 17.918], [7.67, 0.874, 16.444], [1.742, 3.226, 15.086], [1.818, 4.648, 20.122], [5.794, 9.538, 12.527], [4.987, 3.906, 14.106], [8.184, 7.406, 15.774], [1.886, 2.421, 12.177], [9.328, 7.6, 15.731], [1.842, 9.078, 16.775], [5.832, 9.853, 13.656], [4.79, 1.579, 15.771], [5.26, 4.557, 15.207], [5.813, 1.932, 13.907], [9.364, 4.767, 15.521]]}, "notes_on_the_results": {"known_limit": "Where our DFT code holds a lanthanide's 4f shell in the core, it uses pslibrary's PAW files with an added f projector. That projector was set by agreement with VASP, so a repeat in VASP isn't wholly independent. "}, "run_times": ["melt and quench of 2 cells with the learned potential PET-MAD, 64 runs (166 atoms): 3,417 to 6,874 s each on 4 vCPUs (AMD EPYC, Intel Xeon).", "r²SCAN relaxation in our DFT code, 124 runs (166 atoms): 164 to 922 s each on 16 vCPUs (AMD EPYC, Intel Xeon).", "HSE06 single point in our DFT code, 4 runs (166 atoms): 474 to 797 s each on 16 vCPUs (AMD EPYC, Intel Xeon)."]}